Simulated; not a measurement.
{"formula": "K6Fe2O5", "space_group": "Cm", "property": "effective masses", "method": {"name": "r²SCAN+U without spin–orbit coupling or phonons, as the bare bands' conductivity masses, averaged over each edge's carriers at 300 K", "program": "The DFT code and BoltzTraP2 26.3.1"}, "notes": ["A carrier's mass is the harmonic mean over directions.", "The distance to the next band is the least at one k-point, among the states within 0.1 eV of the edge.", "The moments are held in their order, which a real crystal may have lost at 300 K. Another order, even of nearly the same energy, can halve or double a heavy mass.", "Values are capped at 50 mₑ. A heavier mass is only rough, and the interpolation's noise can make it far too light.", "These masses can depend strongly on the U, and with the same U two codes differed by a quarter in one of our tests. Real carriers in such a crystal may hop as small polarons, which are left out.", "The remaining notes are on the crystal's structure and ground state.", "In our tests on oxides, the gap in r²SCAN with a U missed measured ones by 0.5 eV on average, and was about as often too wide as too narrow.", "r²SCAN+U can choose the wrong magnetic order, or give one to a crystal that really has none."], "caution": "Some of these results are doubtful; see the notes after them.", "values": {"electron_mass_mₑ": 0.72, "electron_masses_by_direction_mₑ": {"along b": 0.62, "along [101]": 0.66, "at 3° from [10−1]": 0.96}, "electron_density_of_states_mass_mₑ": 0.72, "effective_density_of_conduction_states_at_300_K_per_cm3": 1.5e+19, "distance_to_the_next_conduction_band_of_its_spin_eV": 0.86, "hole_mass_mₑ": "over 50", "hole_masses_by_direction_mₑ": {"at 5° from [101]": 45, "along b": "over 50", "at 7° from [10−1]": "over 50"}, "hole_density_of_states_mass_mₑ": 17, "effective_density_of_valence_states_at_300_K_per_cm3": 1.8e+21, "distance_to_the_next_valence_band_of_its_spin_eV": 0.01}, "structure": {"cell": {"a": 6.878, "b": 11.4, "c": 6.635, "beta": 92.78}, "sites": [["K", "2a", 0, 0, 0], ["K", "2a", 0.2858, 0, 0.6591], ["K", "4b", 0.1375, 0.2903, 0.8235], ["K", "4b", 0.1408, 0.2587, 0.3307], ["Fe", "2a", 0.43, 0, 0.1606], ["Fe", "2a", 0.8309, 0, 0.5238], ["O", "2a", 0.5731, 0, 0.4115], ["O", "4b", 0.3378, 0.1401, 0.0484], ["O", "4b", 0.4466, 0.3593, 0.6016]], "relaxed_in": "r²SCAN+U (U = 2.5 eV on Fe)", "starting_structure": "a calculated one from the Materials Project"}, "ground_state": {"method": "r²SCAN+U", "program": "dft", "energy_above_hull_meV_per_atom": 5, "magnetic_order": "antiferromagnetic"}, "notes_on_the_results": {"notes": ["Holes: 44.7 mₑ at 5° from [101], 52 along b and 180 at 7° from [10−1], with a harmonic mean of 64. Their density-of-states mass, with all bands and valleys, is 17.2 mₑ. At the edge's own wavevector, the next band of its spin lies 0.07 eV lower. Among the states within 0.1 eV of the edge, that vertical distance falls to about 0.01 eV.", "HSE06 puts a band edge in another valley, so the masses may differ from these.", "The magnetic cell is twice as large as the crystal's primitive cell. That folds the bands, so the next band can be the same one, brought from another wavevector.", "The remaining notes are on the crystal's structure and ground state.", "The lowest calculated mixture of competing phases rests on the fitted energy of Fe, with which that metal's compounds are usually off by 0.1 eV for each of its atoms, and seldom by over 0.3. Alloys and other metal-rich compounds of Fe are left out in r²SCAN+U, and one of them might lower the mixture."], "on_the_method": {"known_error": "We have no test on magnets or on bands as narrow as its holes', whose masses depend strongly on the functional and the U, and whose real carriers often hop as small polarons."}}, "run_times": {"this_property": ["r²SCAN+U single point with band energies, 5 runs (26 atoms, 72 k-points, spin-polarised): from 54 s (bands at 39 k-points) to 5.4 min (bands at 320 k-points) on 16 vCPUs (AMD EPYC), summing to 14 min.", "BoltzTraP2, band interpolation and Boltzmann transport (26 atoms, 16 bands, 347 irreducible k-points): 5 s on 4 vCPUs (AMD EPYC).", "Together these used 3.8 vCPU-hours."]}}